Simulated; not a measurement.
{"formula": "Ca3RhAg", "space_group": "Fmmm", "property": "electric field gradients and quadrupole couplings", "method": {"name": "r²SCAN", "program": "dft", "known_error": "In our tests on 74 crystals, 83 quadrupole couplings of various elements lay typically 10% from the measured ones, and within 25% four times in five, though small ones can be far off."}, "notes": ["The gradients are for atoms at rest. Vzz is the tensor's principal value of largest size. A coupling is the size of eQVzz/h, for the isotope's tabulated quadrupole moment Q (Stone, IAEA, INDC(NDS)-0833, 2021). A site's number counts its element's sites in the structure's order."], "caution": "Some of these results are doubtful; see the notes after them.", "structure": {"cell": {"a": 6.478, "b": 9.93, "c": 16.067}, "sites": [["Ca", "8i", 0, 0, 0.1948], ["Ca", "16m", 0, 0.1846, 0.3911], ["Rh", "8f", 0.25, 0.25, 0.25], ["Ag", "8g", 0.2056, 0, 0]], "relaxed_in": "r²SCAN", "starting_structure": "a calculated one from the Alexandria database"}, "values": {"sites": {"Ca1": {"Vzz_1e21_V_per_m2": -2.23, "asymmetry": 0.65, "Vzz_axis": "along b", "isotope": "43Ca", "quadrupole_coupling_size_MHz": 2.2, "highest_NQR_line_MHz": 0.451}, "Ca2": {"Vzz_1e21_V_per_m2": -2.07, "asymmetry": 0.94, "Vzz_axis": "at 36° to its shortest bond (to Rh)", "isotope": "43Ca", "quadrupole_coupling_size_MHz": 2.05, "highest_NQR_line_MHz": 0.397}, "Rh": {"Vzz_1e21_V_per_m2": -9.87, "asymmetry": 0.81}, "Ag": {"Vzz_1e21_V_per_m2": 3.98, "asymmetry": 0.02}}}, "ground_state": {"method": "r²SCAN", "program": "dft", "energy_above_hull_meV_per_atom": 26, "magnetic_order": "none"}, "notes_on_the_results": {"notes": ["At Rh and Ag, a coarser mesh of k-points may change the gradient by up to a quarter, or by 0.04 × 10²¹ V/m² where it is small.", "Where the asymmetry is near 1, Vzz's sign and axis say little."]}, "run_times": {"this_property": ["r²SCAN single point with electric field gradients, 2 runs (10 atoms): 16 s (768 k-points) and 24 s (1,500 k-points) on 16 vCPUs (AMD EPYC)."]}}